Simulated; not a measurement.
{"material": "amorphous SiO₂/largely crystalline HfO₂ with an oxide layer of 50% Mg and 50% Th", "family": "dipole layers between amorphous silica and largely crystalline hafnia", "design": {"dopant": "Th", "codopant": "Mg", "share": 50}, "added_cations_1e14_per_cm2": {"Mg": 3.63, "Th": 3.63}, "method": "Learned potentials made this structure. NEP89 quenched the two films, and PET-MAD relaxed them, and then, with every mass set to 25 u, melted the middle of the stack at 5000 K, held it at 3200 K for 4.5 ps, cooled it to 1400 K in 9 ps and then to 100 K, and relaxed it. r²SCAN at 500 eV (PAW, Γ point, dipole correction) then relaxed it for up to 12 steps, towards 0.12 eV/Å. Atoms tagged 0 stayed where the potentials put them, and those tagged 2 moved as one body. The undoped stacks' and crystalline oxides' values were calculated beforehand in the DFT code, with the same PAW files. A threshold shift is the vacuum step of a blank, which is the same stack with a layer of HfO₂, less this stack's.", "check_against_measurements": "This method missed its check: for six elements, differences between mean shifts were 0.32 V off, where 0.25 was allowed and predicting no change gives 0.44. That supports a large change's direction, and not its size. The other quantities are unchecked. No measured shift was compared for Th.", "limits": "There is no silicon channel, gate metal or fixed charge, and the layer was put at the interface by hand. The potentials have no explicit long-range electrostatics. PET-MAD's energies favour large dipoles more than r²SCAN's do, so it probably exaggerates differences between layers. The slab's free faces can set its gap. The melt's height is fixed by an assumed volume for each oxide, which the added thickness mostly repeats.", "note": "This is one small glass. Its step scatters from glass to glass by 0.6 to 1.2 V, depending on the layer, so only the mean of many is a prediction. A state's shares are as the DFT code divides it among the atoms, and another division would give other shares.", "zero_of_the_shifts": "The blank only adds HfO₂ to HfO₂, which should shift nothing, yet its vacuum step lies 0.26 ± 0.05 V from that of the stack with no layer, for an unknown cause. So the zero of these shifts is unsure by about that much, and those from the blank were mostly more negative than the measured ones.", "threshold_shift_of_all_cells_V": {"mean": -0.279, "standard_error": 0.066, "cells": 128, "mean_from_the_stack_with_no_layer": -0.014}, "r2SCAN": {"vacuum_step_hafnia_less_silica_eV": -1.134, "slab_gap_eV": 3.682, "highest_filled_state_shares": {"Si": 0.01, "O": 0.89, "Hf": 0.01, "Th": 0.08, "Mg": 0.0}, "lowest_empty_state_shares": {"Si": 0.0, "O": 0.39, "Hf": 0.61, "Th": 0.0, "Mg": 0.0}, "threshold_shift_V": -0.958, "largest_force_left_eV_per_angstrom": 0.109, "dopants": {"Mg": {"effective_coordination_number": 4.35, "oxygen_bond_angstrom": 2.041, "share_of_its_oxygens_on_Si": 0.73, "share_of_its_oxygens_on_Hf": 0.27}, "Th": {"effective_coordination_number": 5.19, "oxygen_bond_angstrom": 2.316, "share_of_its_oxygens_on_Si": 0.45, "share_of_its_oxygens_on_Hf": 0.55}}, "Si_O_Si_bridges": 40, "oxygens_on_one_Si": 15, "O_O_bonds": 0}, "structure_from_the_learned_potentials": {"cell_angstrom": [10.5, 10.5, 29.0], "elements": "Si O Si Si Si O O O O Si O O Si O O O O O Si O O Si O O Si Si O Si O Si O O O O Si O O Si O Si O O O Si Si O Si Si Si O Si O O O Si O O O O O O O O Si O O O O O Si O O O Hf Hf Hf Hf Hf Hf O Hf O Hf O O O O O Hf Hf O O O O Hf O O O Hf O O O O O Hf O O O O Hf Hf Hf Hf O O O O O O O O Hf O Hf O O O Hf O O O O Hf O O O O Hf O Hf O O Hf O Th O Th O O Mg O O O O O O O Th Th Mg Mg Mg O O", "tags": "11110110001110111110001100100110001001000111100100111100011001000011011112122121111121212221122221111212121121221211221111211221112211222222122211111111111111111111", "positions_angstrom": [[8.989, 9.35, 13.913], [8.935, 0.083, 12.893], [4.758, 9.912, 9.22], [2.605, 7.763, 9.436], [8.864, 7.868, 6.396], [0.137, 2.995, 12.325], [4.888, 0.688, 14.563], [5.533, 2.681, 6.734], [7.373, 4.471, 6.094], [2.384, 2.802, 8.949], [2.711, 9.891, 14.468], [9.277, 3.817, 10.289], [6.881, 7.68, 13.096], [10.433, 10.126, 8.624], [5.125, 0.188, 10.634], [8.799, 1.164, 9.843], [7.896, 9.07, 10.367], [3.166, 1.686, 9.839], [7.409, 8.612, 8.993], [9.747, 3.645, 5.445], [7.304, 3.575, 8.538], [9.928, 2.061, 5.825], [2.409, 4.898, 12.664], [1.685, 7.354, 13.276], [4.35, 5.27, 8.854], [6.373, 3.944, 7.244], [3.316, 9.24, 9.441], [0.784, 9.171, 7.612], [3.167, 4.187, 8.734], [1.713, 6.192, 12.07], [0.38, 5.555, 11.316], [6.188, 0.344, 5.715], [8.029, 0.079, 7.56], [1.421, 7.861, 8.298], [0.23, 3.954, 11.024], [2.064, 2.247, 7.486], [4.922, 0.519, 8.067], [6.617, 5.516, 10.873], [10.311, 8.581, 6.475], [8.949, 4.845, 6.226], [3.718, 6.763, 8.933], [2.236, 7.244, 10.902], [8.449, 8.039, 13.077], [8.514, 4.516, 9.085], [4.073, 1.417, 11.153], [1.906, 10.106, 6.929], [2.13, 1.106, 6.352], [6.24, 3.033, 12.364], [5.07, 1.144, 6.567], [5.334, 5.141, 7.585], [3.329, 0.835, 14.124], [6.486, 7.018, 14.527], [5.209, 5.14, 10.199], [7.739, 5.829, 9.719], [7.746, 10.481, 5.954], [3.649, 1.097, 5.769], [9.071, 6.394, 5.721], [7.084, 4.244, 11.724], [6.445, 6.759, 11.841], [9.815, 1.931, 7.454], [0.899, 1.515, 5.354], [5.896, 3.373, 13.889], [9.45, 4.824, 7.783], [9.256, 0.728, 8.393], [8.181, 7.773, 7.881], [7.981, 8.925, 5.515], [6.252, 5.95, 17.855], [4.96, 2.716, 11.432], [8.751, 1.072, 5.237], [0.748, 7.542, 14.609], [5.833, 8.753, 8.771], [1.153, 3.274, 9.866], [0.211, 6.22, 18.011], [7.02, 9.155, 23.333], [5.102, 7.7, 18.381], [8.77, 6.571, 22.235], [5.267, 1.319, 22.232], [3.463, 4.95, 19.505], [5.267, 6.568, 22.236], [8.723, 7.049, 16.725], [6.759, 5.081, 19.603], [6.981, 0.854, 17.992], [8.72, 2.142, 17.996], [9.794, 3.901, 18.135], [1.766, 10.45, 23.703], [7.269, 3.381, 18.758], [0.022, 5.162, 21.755], [5.12, 3.85, 19.883], [0.019, 9.158, 23.334], [1.767, 6.569, 22.239], [0.015, 10.411, 21.75], [1.796, 0.718, 20.129], [3.149, 8.853, 18.538], [3.516, 10.406, 21.748], [0.018, 3.905, 23.336], [7.019, 2.432, 21.944], [1.766, 2.756, 23.76], [5.178, 6.4, 20.124], [9.058, 7.655, 18.568], [7.16, 8.477, 18.245], [8.728, 6.114, 19.933], [8.769, 8.006, 23.761], [2.528, 2.08, 14.828], [5.267, 10.448, 23.705], [7.05, 10.139, 19.608], [0.019, 7.688, 21.944], [10.376, 6.211, 14.699], [1.765, 3.76, 19.397], [8.766, 10.448, 23.709], [3.645, 10.455, 19.624], [8.769, 1.32, 22.234], [3.518, 9.155, 23.332], [10.468, 10.469, 19.624], [1.768, 8.009, 23.763], [5.346, 1.129, 20.096], [5.154, 8.363, 16.476], [7.02, 10.405, 21.748], [3.517, 7.681, 21.947], [3.776, 3.772, 17.738], [8.829, 9.165, 19.957], [3.684, 1.171, 18.033], [5.339, 2.415, 18.366], [0.018, 2.439, 21.941], [9.651, 5.199, 16.239], [0.82, 3.933, 15.802], [7.019, 7.682, 21.945], [8.765, 5.197, 23.706], [1.835, 7.506, 17.879], [8.797, 1.187, 20.012], [0.1, 1.211, 18.037], [5.268, 2.756, 23.758], [3.514, 5.154, 21.753], [0.207, 4.962, 19.622], [5.841, 2.724, 16.462], [7.016, 5.156, 21.75], [3.517, 2.432, 21.945], [5.266, 5.197, 23.708], [3.517, 3.904, 23.336], [8.77, 2.756, 23.762], [1.765, 1.321, 22.23], [4.015, 6.056, 14.936], [5.268, 8.007, 23.759], [7.018, 3.903, 23.334], [1.768, 5.198, 23.715], [6.955, 1.357, 15.013], [1.757, 6.326, 20.056], [4.078, 8.152, 14.522], [10.417, 8.922, 14.527], [7.18, 1.712, 12.409], [9.179, 1.67, 11.703], [5.958, 9.012, 12.951], [5.286, 9.146, 19.806], [8.745, 1.96, 16.072], [3.255, 1.026, 12.466], [7.942, 4.584, 15.633], [3.494, 6.357, 18.034], [7.928, 9.646, 15.139], [1.892, 2.562, 17.137], [5.726, 4.915, 15.656], [7.174, 8.129, 16.142], [1.498, 3.59, 13.844], [7.065, 10.26, 11.727], [1.783, 7.687, 15.898], [0.318, 8.792, 18.486]]}, "structure_after_r2SCAN": {"cell_angstrom": [10.5, 10.5, 29.0], "elements": "Si O Si Si Si O O O O Si O O Si O O O O O Si O O Si O O Si Si O Si O Si O O O O Si O O Si O Si O O O Si Si O Si Si Si O Si O O O Si O O O O O O O O Si O O O O O Si O O O Hf Hf Hf Hf Hf Hf O Hf O Hf O O O O O Hf Hf O O O O Hf O O O Hf O O O O O Hf O O O O Hf Hf Hf Hf O O O O O O O O Hf O Hf O O O Hf O O O O Hf O O O O Hf O Hf O O Hf O Th O Th O O Mg O O O O O O O Th Th Mg Mg Mg O O", "tags": "11110110001110111110001100100110001001000111100100111100011001000011011112122121111121212221122221111212121121221211221111211221112211222222122211111111111111111111", "positions_angstrom": [[9.023, 9.308, 13.866], [8.938, 0.063, 12.873], [4.758, 9.897, 9.201], [2.604, 7.762, 9.419], [8.864, 7.868, 6.396], [0.132, 2.986, 12.31], [4.851, 0.572, 14.477], [5.533, 2.681, 6.734], [7.373, 4.471, 6.094], [2.384, 2.802, 8.949], [2.643, 9.845, 14.316], [9.278, 3.8, 10.275], [6.929, 7.694, 13.02], [10.433, 10.126, 8.624], [5.138, 0.166, 10.61], [8.789, 1.151, 9.845], [7.924, 9.03, 10.36], [3.167, 1.667, 9.798], [7.404, 8.577, 9.002], [9.747, 3.645, 5.445], [7.304, 3.575, 8.538], [9.928, 2.061, 5.825], [2.407, 4.836, 12.534], [1.716, 7.316, 13.212], [4.35, 5.27, 8.854], [6.373, 3.944, 7.244], [3.316, 9.236, 9.435], [0.784, 9.171, 7.612], [3.167, 4.187, 8.734], [1.703, 6.16, 12.014], [0.339, 5.557, 11.299], [6.188, 0.344, 5.715], [8.029, 0.079, 7.56], [1.421, 7.861, 8.298], [0.227, 3.951, 11.014], [2.064, 2.247, 7.486], [4.922, 0.519, 8.067], [6.62, 5.531, 10.85], [10.311, 8.581, 6.475], [8.949, 4.845, 6.226], [3.718, 6.763, 8.933], [2.219, 7.22, 10.864], [8.512, 7.991, 13.019], [8.518, 4.509, 9.08], [4.096, 1.408, 11.089], [1.906, 10.106, 6.929], [2.13, 1.106, 6.352], [6.252, 3.023, 12.286], [5.07, 1.144, 6.567], [5.334, 5.141, 7.585], [3.305, 0.779, 14.036], [6.505, 6.994, 14.42], [5.214, 5.14, 10.191], [7.747, 5.828, 9.702], [7.746, 10.481, 5.954], [3.649, 1.097, 5.769], [9.071, 6.394, 5.721], [7.088, 4.28, 11.73], [6.433, 6.812, 11.759], [9.815, 1.931, 7.454], [0.899, 1.515, 5.354], [5.811, 3.303, 13.793], [9.45, 4.824, 7.783], [9.256, 0.728, 8.393], [8.181, 7.773, 7.881], [7.981, 8.925, 5.515], [6.255, 5.909, 17.697], [5.012, 2.698, 11.302], [8.751, 1.072, 5.237], [0.78, 7.515, 14.538], [5.834, 8.734, 8.767], [1.157, 3.271, 9.867], [0.201, 6.161, 17.849], [7.008, 9.114, 23.154], [5.091, 7.664, 18.232], [8.758, 6.53, 22.055], [5.256, 1.278, 22.053], [3.472, 4.895, 19.333], [5.256, 6.528, 22.056], [8.71, 6.986, 16.592], [6.759, 5.033, 19.429], [6.974, 0.796, 17.821], [8.704, 2.086, 17.824], [9.78, 3.84, 17.987], [1.755, 10.409, 23.524], [7.263, 3.337, 18.596], [0.011, 5.122, 21.576], [5.123, 3.805, 19.72], [0.007, 9.117, 23.155], [1.756, 6.528, 22.06], [0.003, 10.371, 21.571], [1.787, 0.687, 19.951], [3.146, 8.794, 18.407], [3.505, 10.366, 21.569], [0.007, 3.865, 23.157], [7.008, 2.392, 21.765], [1.754, 2.715, 23.58], [5.175, 6.352, 19.96], [9.062, 7.61, 18.414], [7.156, 8.427, 18.114], [8.722, 6.071, 19.77], [8.758, 7.966, 23.582], [2.53, 2.034, 14.74], [5.256, 10.407, 23.526], [7.044, 10.094, 19.439], [0.008, 7.647, 21.765], [10.4, 6.19, 14.594], [1.762, 3.724, 19.224], [8.755, 10.408, 23.53], [3.636, 10.414, 19.451], [8.758, 1.279, 22.054], [3.507, 9.115, 23.153], [10.461, 10.42, 19.452], [1.756, 7.968, 23.583], [5.336, 1.091, 19.923], [5.153, 8.341, 16.352], [7.009, 10.365, 21.569], [3.506, 7.641, 21.768], [3.778, 3.718, 17.58], [8.825, 9.125, 19.798], [3.683, 1.115, 17.854], [5.334, 2.372, 18.196], [0.006, 2.399, 21.762], [9.642, 5.138, 16.091], [0.817, 3.883, 15.678], [7.008, 7.641, 21.766], [8.754, 5.157, 23.526], [1.839, 7.434, 17.778], [8.782, 1.143, 19.845], [0.07, 1.146, 17.875], [5.257, 2.715, 23.579], [3.503, 5.114, 21.573], [0.198, 4.911, 19.452], [5.884, 2.68, 16.313], [7.004, 5.115, 21.571], [3.506, 2.392, 21.766], [5.255, 5.156, 23.529], [3.505, 3.863, 23.156], [8.758, 2.716, 23.582], [1.754, 1.28, 22.051], [4.034, 6.05, 14.775], [5.257, 7.966, 23.58], [7.007, 3.863, 23.154], [1.756, 5.158, 23.536], [6.946, 1.267, 14.881], [1.749, 6.293, 19.876], [4.095, 8.152, 14.391], [10.458, 8.902, 14.472], [7.214, 1.72, 12.338], [9.23, 1.645, 11.691], [6.058, 9.055, 12.885], [5.278, 9.115, 19.651], [8.75, 1.874, 15.913], [3.257, 1.047, 12.392], [7.955, 4.538, 15.43], [3.507, 6.3, 17.871], [7.961, 9.583, 15.088], [1.878, 2.502, 17.023], [5.732, 4.883, 15.516], [7.166, 8.073, 16.042], [1.51, 3.556, 13.768], [7.114, 10.287, 11.641], [1.816, 7.646, 15.811], [0.327, 8.734, 18.35]]}, "run_times": ["melt and quench of 2 cells with the learned potential PET-MAD, 64 runs (164 atoms): 2,047 to 6,307 s each on 4 vCPUs (AMD EPYC, Intel Xeon).", "r²SCAN relaxation, 128 runs (164 atoms): 174 to 1,179 s each on 16 vCPUs (AMD EPYC, Intel Xeon).", "HSE06 single point, 4 runs (164 atoms): 700 to 747 s each on 16 vCPUs (AMD EPYC)."]}